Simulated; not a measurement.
{"title": "A matched pair for the selective deposition of HfO₂: Hf(NMe₂)₄, with EtOH as the inhibitor, on oxidised Cu and on HfO₂", "precursor": "Hf(NMe₂)₄ [tetrakis(dimethylamido)hafnium]", "inhibitor": "EtOH [ethanol]", "co-reactant": "H₂O [water]", "series": ["Selective deposition: Hf(NMe₂)₄ [tetrakis(dimethylamido)hafnium], after EtOH [ethanol], on two surfaces. The first is each member in turn, and the second is amorphous HfO₂ with 6.7 OH per nm²", "Selective deposition: Hf(NMe₂)₄ [tetrakis(dimethylamido)hafnium], after each inhibitor, on two surfaces. The first is Cu₂O(100) with 5.6 bridging OH per nm² (a model of copper's native oxide), and the second is amorphous HfO₂ with 6.7 OH per nm²"], "method": "Plane-wave PAW DFT, on periodic slabs. Learned potentials quenched any glass and proposed the poses and paths, and r²SCAN+rVV10 refined the lowest, so it gives the structures, bond lengths and charges. The other functionals' energies are single points on those structures, with hybrids only where the slab has a gap. A lower pose or path may exist, and only a few sorts of first reaction were searched. On a layer those were up to three sorts at what is left of the surface, and one attack on the inhibitor.", "known_errors": "Such calculations failed our test of whether they predict a measured selectivity. A kinetic rule, which we fixed beforehand, turned their energies into a call of growth on one surface, on the other, or with no selectivity. It was right for 22 of 50 published cases (44%), where always saying “no selectivity” is right for 25. Of the 25 selective cases it got 6 and had 3 backwards, and it called 9 of the other 25 selective. Where all the functionals agreed it was right for 19 of 38. On 24 further cases it got 11, as does that same guess. This tests the slabs, the energies and that rule together, and says nothing of any one energy's accuracy. The simpler comparisons of rates that are given here weren't tested themselves, and neither they nor the methods' agreement should be read as a forecast of whether or where a film grows. Each surface is one small, ideal patch, which is taken to stay as it is. A rate is that of the most reactive site that was found, however scarce, so a face with few such sites can seem as reactive as one with many. Steps, grain boundaries, dirt, later reactions, the precursor's decomposition in the gas and the growth of nuclei are left out, so a ratio of first steps' rates isn't a film's selectivity. This method's transition states missed our check against measurements: r²SCAN+rVV10 put 18 of 19, mostly of small molecules on silicon and metals, lower against the gas than experiments do, and was off by 0.38 eV on average (76% of their mean size, or 3.7 decades in a rate at 250 °C), and rev-vdW-DF2 by 0.30 eV (59%). A second check judged r²SCAN+rVV10's mean errors by pass marks that we fixed beforehand. Its measurements are mostly of small molecules, and its desorptions mostly of weakly bound ones, near 200 K. The 55 free-energy barriers to desorption from metals were 22% off, mostly too high, which passes, but is no better than guessing one value for all (rev-vdW-DF2 was 30% off, mostly too low, and misses). Without Au and Ag r²SCAN+rVV10's error is 32%, which would miss. The 31 on bare oxides and graphite were 18% off, which passes (rev-vdW-DF2 was 29% off, and misses). The 20 prefactors of desorption were 1.5 decades off, mostly too high, which only just passes, but is no better than guessing one value for all. The 16 free-energy barriers to a first reaction on metals were 26% off, mostly too low, which misses (rev-vdW-DF2 was 26% off, mostly too low, and misses). The 14 free-energy barriers to a layer's decomposition on metals were 51% off, mostly too high, which misses, and is no better than guessing one value for all (rev-vdW-DF2 was 50% off, and misses). The worst was four times too high, in a perfect layer that left its fragments no free site, and 3 more layers gave no value. The 10 chances that a precursor reacts at a collision were 4.2 decades off, too high in 8, which misses, and is no better than guessing one value for all (rev-vdW-DF2 was 4.0 decades off, too high in 8, and misses). About half of those references are our estimates from the dose that saturates a face, whereas the calculation is for its best site. The 12 chances that H₂ or CH₄ reacts at a collision with a metal were 1.6 decades off, too high in 12, which passes (rev-vdW-DF2 was 1.0 decades off, too high in 10, and passes). The 43 full layers' densities were 27% off, which misses. On metals the outcome was right for 42 of 43 molecules that react on heating, and 18 of 27 that leave whole, which misses. Another 5 of its slowest cases hadn't ended. No rate was checked for a precursor of Mo, Ru or Hf, on a native oxide, or for any precursor on a layer.", "definitions": "Energies are electronic ones, in eV, with no zero-point term. A binding energy, a top and a reaction energy count from the surface and the molecule apart, and are negative where they lie lower. A reaction's top is its highest saddle, or what stands in for one, and its products may lie higher still. Its barrier is that top above the whole molecule's bound state, as it's given. No barrier was searched between that state and the gas or a path's start, so the desorption barrier is taken as the binding's size. A reaction's values are those of the site where its path was followed, and its product may lie lower at another. A table of the fastest reaction's rates takes each method's own fastest at each temperature. But on a layer each reaction's way in from the gas was followed too, and gives the top where it's the harder step. A layer's loss counts from the intact layer, with any co-reactant apart. It's that of one of the better-held molecules, so a weaker one may go sooner, and the last ones later. A method that has no value for it is given r²SCAN+rVV10's in the fates. Those and the uptakes are a freshly dosed layer's, before any co-reactant. A star marks what is bound to the surface, and ·H a molecule or ligand that has taken up a hydrogen.", "rates": {"about": "Rates are by transition-state theory, from each named method's energies on r²SCAN+rVV10's structures, with a value for each temperature. The spread is the range of the methods' logarithms. rev-vdW-DF2 and optB88-vdW are close kin, so their agreement shows little. Gases are ideal, with their translation, rigid rotation, symmetry number and spin. Calculated vibrations are r²SCAN+rVV10's harmonic ones, of the whole molecule and of the surface's light atoms that it engages. A small imaginary one counts as real, and any under 50 cm⁻¹ is raised to that. Estimated vibrations come from a rule of ours, which turns a gas's rigid motions into soft vibrations and is fitted to calculated ones, so their prefactors are only typical ones. On 919 calculated states, most of them outside that fit, it misses the free energy's thermal part by 12% on average (about 13-fold in a rate at 280 °C), and by far more with bulky ligands, so it's shifted to match a like calculated state where there is one. For a bulky precursor that is bonded or reacting on an insulator's layer, that shift instead comes from fits of ours to how tightly its structure is held, made on about 4,000 calculated states. With each face left out in turn, they miss those states' thermal part by 5% on average (about threefold in a rate at 250 °C). They're less sure in the most crowded states, and at a top that is no saddle. Every site is taken to cover 0.2 nm², to match the calculated one, to ignore its neighbours and to trap each molecule that strikes it while it's empty. Desorption follows from that by detailed balance. “At once” marks a constant over kT/h, about 10¹³ s⁻¹, where this theory fails and no spread is given. A reaction's rate is how fast an unreacted site is converted for good, if that were its only reaction. A product can fall back until its by-product leaves, or until a further step uses it up, which is assumed to take a second. Only the time that a site spends unreacted is counted, so a rate can exceed that step's. A layer's group that leaves as a molecule counts as lost only once it's in the gas. The rate includes the wait for a molecule, so it can't exceed the collisions, and methods that all reach that limit may still differ on the barrier. Tunnelling, other conformers and a weakly bound molecule's free gliding are left out, so the spread isn't the whole error. These are single steps on an ideal face, and not rates of growth.", "celsius": [150, 250, 350], "pressures_Pa": {"precursor": 10, "inhibitor": 100, "co-reactant": 100}}, "surfaces": {"oxidised Cu": {"is": "Cu₂O(100) with 5.6 bridging OH per nm² (a model of copper's native oxide)", "note": "A real native oxide is disordered, can have Cu(II) at its top, and has the metal beneath it. This slab has none of those, and no Cu that lacks a bond.", "slab's_band_edges_from_the_vacuum_eV": {"r²SCAN+rVV10": {"highest_filled": -4.15, "lowest_empty": -3.0}, "HSE06-D3(BJ)": {"highest_filled": -4.9, "lowest_empty": -2.5}}}, "HfO₂": {"is": "amorphous HfO₂ with 6.7 OH per nm²", "note": "This is one patch of 1.2 nm² of one glass, whose sites differ from each other and from other patches'.", "slab's_band_edges_from_the_vacuum_eV": {"r²SCAN+rVV10": {"highest_filled": -5.69, "lowest_empty": -1.4}, "HSE06-D3(BJ)": {"highest_filled": -6.39, "lowest_empty": -1.07}}}}, "precursor_on_the_clean_surfaces": {"HfO₂": {"cell": "1.19 nm², 105 atoms before the gas, 1×1 k-points and 540 eV", "doubts": ["Some of these results are doubtful; see the notes after them."], "whole_molecule": {"held_by": "1 bond between its Hf and the face's O, 1 bond between its N and the face's Hf and 1 hydrogen bond between its N and the face's H", "shortest_distances_Å": {"its Hf to the face's O": 2.13, "its N to the face's Hf": 2.33, "its N to the face's H": 1.88}, "its_most_stretched_bond": "Hf–N, by 11%", "bader_charge_of_the_bound_molecule_e": 0.07, "binding_energy_eV": {"r²SCAN+rVV10": -2.19, "rev-vdW-DF2": -1.83, "optB88-vdW": -2.14, "HSE06-D3(BJ)": -2.18, "ωB97M-V": -2.24, "spread": "0.41 eV (19%)"}, "vibrations": "calculated", "desorption": {"log10_rate_constant_per_second": {"r²SCAN+rVV10": [-2.5, 2.2, 5.5], "rev-vdW-DF2": [1.7, 5.7, 8.3], "optB88-vdW": [-1.9, 2.7, 5.9], "HSE06-D3(BJ)": [-2.4, 2.3, 5.5], "ωB97M-V": [-3.2, 1.7, 5.0], "spread": [4.9, 4.0, 3.3]}}}, "fastest_reaction_by_r²SCAN+rVV10_at_250_C": {"equation": "O–H* + Hf(NMe₂)₄ → O–Hf(NMe₂)₃* + HNMe₂", "doubts": ["Some of these results are doubtful; see the notes after them."], "sort": "exchange of its NMe₂ with the face's O–H", "lengths_at_its_top_Å": {"O–H, parting": 1.1, "H–N, forming": 1.5, "Hf–O, forming": 2.56}, "desorption_barrier_of_the_by_product_eV": {"r²SCAN+rVV10": 1.08, "rev-vdW-DF2": 0.94, "optB88-vdW": 1.08, "HSE06-D3(BJ)": 0.92, "ωB97M-V": 1.17, "spread": "0.25 eV (23%)"}, "vibrations": "calculated and estimated", "notes_on_the_results": {"doubts": ["Another proposed path, which might be lower, came to nothing in DFT."]}}, "other_reactions": [{"equation": "Hf(NMe₂)₄ → HfC₈H₂₄N₄(H)*, with what it took from the face in brackets", "no_result": "DFT followed it, but its top, its product or its rate was unsound, so its values are left out. As calculated it wasn't clearly faster than those that are given, though it might be."}, {"equation": "Hf(NMe₂)₄ → Hf(NMe₂)₃* + NMe₂*", "no_result": "DFT followed it, but its top, its product or its rate was unsound, so its values are left out. As calculated it wasn't clearly faster than those that are given, though it might be."}], "notes_on_the_results": {"doubts": ["The face has rearranged under the bound molecule, in that 1 of its Hf–O bonds parted. The binding includes that, and no barrier to it was searched for."]}}, "oxidised Cu": "It isn't given here."}, "inhibitor_on_the_clean_surfaces": {"oxidised Cu": {"cell": "1.43 nm², 120 atoms before the gas, 1×1 k-points and 540 eV", "whole_molecule": {"held_by": "1 hydrogen bond between its O and the face's H and 1 hydrogen bond between its H and the face's O", "shortest_distances_Å": {"its O to the face's H": 1.78, "its H to the face's O": 1.92}, "bader_charge_of_the_bound_molecule_e": -0.01, "binding_energy_eV": {"r²SCAN+rVV10": -0.78, "rev-vdW-DF2": -0.67, "optB88-vdW": -0.76, "HSE06-D3(BJ)": -0.74, "spread": "0.11 eV (14%)"}, "vibrations": "calculated", "desorption": {"log10_prefactor_per_second_at_250_C": 16.6, "log10_rate_constant_per_second": {"r²SCAN+rVV10": [8.6, 10.1, 11.1], "rev-vdW-DF2": [9.8, 11.1, 12.0], "optB88-vdW": [8.7, 10.2, 11.2], "HSE06-D3(BJ)": [8.9, 10.4, 11.4], "spread": [1.2, 1.0, 0.9]}}}, "fastest_reaction_by_r²SCAN+rVV10_at_250_C": {"equation": "OH* + EtOH → OEt* + H₂O", "doubts": ["Some of these results are doubtful; see the notes after them."], "sort": "condensation of its O–H with the face's O–H group", "lengths_at_its_top_Å": {"O–H, parting": 1.02, "O–H, forming": 1.53, "Cu–O, forming": 2.27}, "reaction_energy_with_the_by_product_in_the_gas_eV": {"r²SCAN+rVV10": -0.18, "rev-vdW-DF2": -0.14, "optB88-vdW": -0.21, "HSE06-D3(BJ)": -0.19, "spread": "0.07 eV (39%)"}, "desorption_barrier_of_the_by_product_eV": {"r²SCAN+rVV10": 0.53, "rev-vdW-DF2": 0.38, "optB88-vdW": 0.42, "HSE06-D3(BJ)": 0.38, "spread": "0.15 eV (28%)"}, "vibrations": "calculated", "log10_prefactor_per_second_at_250_C": 12.1, "notes_on_the_results": {"doubts": ["Its top is that of an earlier step, on the one way that DFT traced back from its path's start, and another way might be lower."]}}, "other_reactions": [{"equation": "EtOH → OEt* + H*, by O–H scission", "doubts": ["Some of these results are doubtful; see the notes after them."], "notes_on_the_results": {"doubts": ["At 250 °C its product mostly falls back.", "Its reaction energy is that of a lower form of the product, to which no way was calculated."]}}]}, "HfO₂": {"cell": "1.19 nm², 105 atoms before the gas, 1×1 k-points and 540 eV", "whole_molecule": {"held_by": "1 bond between its O and the face's Hf and 1 hydrogen bond between its H and the face's O", "shortest_distances_Å": {"its O to the face's Hf": 2.28, "its H to the face's O": 1.73}, "its_most_stretched_bond": "O–H, by 4%", "bader_charge_of_the_bound_molecule_e": 0.01, "binding_energy_eV": {"r²SCAN+rVV10": -1.2, "rev-vdW-DF2": -1.04, "optB88-vdW": -1.2, "HSE06-D3(BJ)": -1.16, "ωB97M-V": -1.21, "spread": "0.17 eV (14%)"}, "vibrations": "calculated", "desorption": {"log10_prefactor_per_second_at_250_C": 17.5, "log10_rate_constant_per_second": {"r²SCAN+rVV10": [4.4, 7.0, 8.6], "rev-vdW-DF2": [6.4, 8.5, 10.0], "optB88-vdW": [4.5, 7.0, 8.7], "HSE06-D3(BJ)": [4.9, 7.3, 9.0], "ωB97M-V": [4.4, 6.9, 8.6], "spread": [2.0, 1.6, 1.4]}}}, "fastest_reaction_by_r²SCAN+rVV10_at_250_C": {"equation": "OH* + EtOH → OEt* + H₂O", "sort": "condensation of its O–H with the face's O–H group", "lengths_at_its_top_Å": {"O–H, parting": 1.18, "H–O, forming": 1.24, "Hf–O, forming": 2.22}, "reaction_energy_with_the_by_product_in_the_gas_eV": {"r²SCAN+rVV10": -0.07, "rev-vdW-DF2": -0.04, "optB88-vdW": -0.09, "HSE06-D3(BJ)": -0.12, "ωB97M-V": -0.05, "spread": "0.08 eV"}, "desorption_barrier_of_the_by_product_eV": {"r²SCAN+rVV10": 0.97, "rev-vdW-DF2": 0.82, "optB88-vdW": 0.91, "HSE06-D3(BJ)": 0.85, "ωB97M-V": 0.98, "spread": "0.16 eV (16%)"}, "vibrations": "calculated", "log10_prefactor_per_second_at_250_C": 13.0}, "other_reactions": [{"equation": "EtOH → OEt* + H*, by O–H scission", "r²SCAN+rVV10": {"reaction_energy_eV": -1.04}, "notes_on_the_results": {"doubts": ["At 250 °C its product mostly falls back."]}}]}}, "inhibitor_layers": {"oxidised Cu": {"form": "a layer of C₂H₅O from EtOH, held by O–Cu bonds, in place of some of the face's OH (EtOH + OH* → C₂H₅O* + H₂O)", "molecules_in_the_cell": 8, "molecules_per_nm2": 5.6, "height_Å": 2.8, "bonds_to_the_face": {"O–Cu": {"for_each_molecule": 2.0, "mean_Å": 1.85}}, "share_of_the_face_hidden_from_above": 0.93, "widest_opening_from_above_Å": 0.6, "widest_opening_with_one_missing_Å": 3.1, "energy_of_adding_the_first_eV": {"r²SCAN+rVV10": -0.18, "rev-vdW-DF2": -0.14, "optB88-vdW": -0.21, "HSE06-D3(BJ)": -0.2, "spread": "0.07 eV (39%)"}, "loss_by_heat": {"equation": "C₂H₅O* → C₂H₄ + OH*", "reaction_energy_with_the_by_product_in_the_gas_eV": {"r²SCAN+rVV10": 0.98, "rev-vdW-DF2": 0.85, "optB88-vdW": 0.93, "HSE06-D3(BJ)": 0.98, "spread": "0.13 eV (13%)"}, "vibrations": "calculated", "log10_rate_per_molecule_per_second": {"r²SCAN+rVV10": [-13.5, -8.3, -4.8], "rev-vdW-DF2": [-13.7, -8.5, -5.0], "optB88-vdW": [-14.4, -9.0, -5.4], "HSE06-D3(BJ)": [-21.6, -14.9, -10.3], "spread": [8.1, 6.6, 5.5]}}, "loss_by_H₂O": {"equation": "C₂H₅O* + H₂O → EtOH + OH*", "reaction_energy_with_the_by_product_in_the_gas_eV": {"r²SCAN+rVV10": 0.21, "rev-vdW-DF2": 0.16, "optB88-vdW": 0.26, "HSE06-D3(BJ)": 0.18, "spread": "0.10 eV (48%)"}, "vibrations": "calculated", "log10_rate_per_molecule_per_second": {"r²SCAN+rVV10": [-4.8, -3.5, -2.6], "rev-vdW-DF2": [-7.1, -5.4, -4.2], "optB88-vdW": [-6.7, -3.9], "HSE06-D3(BJ)": [-6.8, -3.9]}}}, "HfO₂": {"form": "a layer of C₂H₅O from EtOH, held by O–Hf bonds, in place of some of the face's OH (EtOH + OH* → C₂H₅O* + H₂O)", "molecules_in_the_cell": 7, "molecules_per_nm2": 5.9, "height_Å": 2.4, "bonds_to_the_face": {"O–Hf": {"for_each_molecule": 1.7, "mean_Å": 2.14}}, "share_of_the_face_hidden_from_above": 0.85, "widest_opening_from_above_Å": 3.0, "widest_opening_with_one_missing_Å": 3.3, "face's_protons_left_in_the_cell": {"O–H": 1}, "energy_of_adding_the_first_eV": {"r²SCAN+rVV10": -0.16, "rev-vdW-DF2": -0.15, "optB88-vdW": -0.19, "HSE06-D3(BJ)": -0.18, "ωB97M-V": -0.16, "spread": "0.04 eV (25%)"}, "loss_by_heat": {"equation": "C₂H₅O* + H* → EtOH", "reaction_energy_with_the_by_product_in_the_gas_eV": {"r²SCAN+rVV10": 1.13, "rev-vdW-DF2": 0.88, "optB88-vdW": 1.02, "HSE06-D3(BJ)": 1.08, "ωB97M-V": 1.12, "spread": "0.25 eV (22%)"}, "vibrations": "calculated", "log10_rate_per_molecule_per_second": {"r²SCAN+rVV10": [5.6, 8.0, 9.4], "rev-vdW-DF2": [8.4, 9.7, 10.4], "optB88-vdW": [6.9, 8.9, 10.0], "HSE06-D3(BJ)": [6.2, 8.4], "ωB97M-V": [5.7, 7.9]}, "notes_on_the_results": {"doubts": ["The step C₂H₅O* + H* → EtOH uses up a cell's 1 remaining acidic H, so by itself it can take at most 1 of its 7 molecules, and only thins the layer."]}}, "loss_by_H₂O": {"equation": "C₂H₅O* + H₂O → EtOH + OH*", "reaction_energy_with_the_by_product_in_the_gas_eV": {"r²SCAN+rVV10": 0.16, "rev-vdW-DF2": 0.16, "optB88-vdW": 0.26, "HSE06-D3(BJ)": 0.21, "ωB97M-V": 0.21, "spread": "0.10 eV (62%)"}, "vibrations": "calculated", "log10_rate_per_molecule_per_second": {"r²SCAN+rVV10": [3.8, 5.2, 5.0], "rev-vdW-DF2": [4.8, 4.5, 4.1], "optB88-vdW": [3.3, 4.5, 4.5], "HSE06-D3(BJ)": [4.3, 4.2, 3.9], "ωB97M-V": [3.2, 4.5]}}}}, "precursor_on_a_full_layer": {"oxidised Cu": {"cell": "1.43 nm², with 168 atoms in the slab and its layer, 1×1 k-points and a cutoff of 540 eV", "not_searched": ["The layer leaves no site for exchange of its NMe₂ with the face's O–H."], "whole_molecule": {"held_by": "no bond or hydrogen bond, going by distances", "shortest_distances_Å": {"its Hf to an inhibitor's H": 3.44}, "height_of_its_Hf_above_the_undisturbed_layer's_highest_heavy_atom_Å": 4.2, "bader_charge_of_the_bound_molecule_e": 0.01, "binding_energy_eV": {"r²SCAN+rVV10": -0.59, "rev-vdW-DF2": -0.52, "optB88-vdW": -0.79, "HSE06-D3(BJ)": -0.65, "spread": "0.27 eV (46%)"}, "vibrations": "estimated", "desorption": {"log10_rate_constant_per_second": {"r²SCAN+rVV10": ["at once", "at once", "at once"], "rev-vdW-DF2": ["at once", "at once", "at once"], "optB88-vdW": [11.0, 12.5, "at once"], "HSE06-D3(BJ)": [12.7, "at once", "at once"]}}}}}, "precursor_on_a_layer_with_one_molecule_missing": {"oxidised Cu": {"cell": "1.43 nm², with 162 atoms in the slab and its layer, 1×1 k-points and a cutoff of 540 eV", "whole_molecule": {"held_by": "no bond or hydrogen bond, going by distances", "shortest_distances_Å": {"its H to the face's H": 2.16}, "height_of_its_Hf_above_the_undisturbed_layer's_highest_heavy_atom_Å": 3.6, "bader_charge_of_the_bound_molecule_e": 0.01, "binding_energy_eV": {"r²SCAN+rVV10": -0.68, "rev-vdW-DF2": -0.56, "optB88-vdW": -0.86, "HSE06-D3(BJ)": -0.73, "spread": "0.30 eV (44%)"}, "vibrations": "estimated", "desorption": {"log10_rate_constant_per_second": {"r²SCAN+rVV10": [12.3, "at once", "at once"], "rev-vdW-DF2": ["at once", "at once", "at once"], "optB88-vdW": [10.2, 11.9, 13.0], "HSE06-D3(BJ)": [11.8, "at once", "at once"]}}}, "fastest_reaction_by_r²SCAN+rVV10_at_250_C": {"sort": "exchange of its NMe₂ with the face's O–H", "lengths_at_its_top_Å": {"O–H, parting": 1.45, "H–N, forming": 1.11, "Hf–O, forming": 3.0}, "reaction_energy_with_the_by_product_in_the_gas_eV": {"r²SCAN+rVV10": -0.38, "rev-vdW-DF2": 0.0, "optB88-vdW": -0.3, "HSE06-D3(BJ)": -0.39, "spread": "0.39 eV (103%)"}, "vibrations": "calculated and estimated"}, "other_reactions": [{"doubts": ["Some of these results are doubtful; see the notes after them."], "r²SCAN+rVV10": {"reaction_energy_eV": 0.4}, "notes_on_the_results": {"doubts": ["At 250 °C its product mostly falls back.", "Its saddle wasn't followed down to the reactants and the products.", "Other bonds changed too, or an inhibitor was pushed up, and the energies include that."]}}]}}, "comparison": {"about": "These are calculated steps on ideal slabs, and no forecast of whether or where a film grows, even where the methods agree. A rule that we built on such steps called 22 of 50 published cases of selective deposition rightly (44%), where always saying “no selectivity” gets 25. What follows comes from the same states as the rates above. The precursor's uptake is how often an empty site gains it for at least a second. Where the bound molecule stays that long, every collision is assumed to count, less any that a calculated saddle before that state turns back. Otherwise it's the collisions times the chance of its likeliest reaction that leaves its central atom there. It has a range where a product can fall back or carry that atom off, or where the whole molecule, if it ignored its neighbours, would fill most sites but leaves within a second, as the further step that uses that state up takes a second or no time. Where r²SCAN+rVV10 has a by-product leave within that second, its calculated exit is the further step, and gives no range. By our own criterion the inhibitor stays where a lone molecule takes the layer's form within 100 s at 100 Pa, and then can't return to the gas within a second. A form that loses an H to a metal, or an acidic one to a bare metallic nitride's N or a metal's adsorbed O (whose hop to the metal is assumed), stays instead unless it's over 0.2 eV uphill in free energy, with that H adsorbed or gone as H₂ at 0.1 Pa, and always where we lack the H's energy. The layer is then taken to be complete, unless heat removes one of its molecules, or takes one over the top of a scission on a metal (other than a β hydrogen's), within a second, which may only thin it, and the precursor then has no rate. Nor has it where a form that wouldn't last crosses such a top, or loses one of two fragments other than H, sooner than it returns to the gas. Otherwise, where no form stays the surface is taken to be clean, though a few molecules may still break there, and where only another form does, whose layer wasn't calculated, the precursor has no rate. A layer is full by our own cut-off on what a further molecule gains, and a missing molecule's site is as it was before the inhibitor came. Further bonds, cross-links and reactions of a molecule's leftover ligands are left out, and only a few sorts of loss were searched. A form that has given off a by-product is assumed not to return, though on a hydroxylated oxide it might, by taking a neighbouring OH's proton.", "the_inhibitor's_fate": {"oxidised Cu": {"r²SCAN+rVV10": ["stays", "stays", "stays"], "rev-vdW-DF2": ["stays", "stays", "stays"], "optB88-vdW": ["stays", "stays", "stays"], "HSE06-D3(BJ)": ["stays", "stays", "stays"]}, "HfO₂": {"r²SCAN+rVV10": ["is thinned by heat", "is thinned by heat", "is thinned by heat"], "rev-vdW-DF2": ["is thinned by heat", "is thinned by heat", "is thinned by heat"], "optB88-vdW": ["is thinned by heat", "is thinned by heat", "is thinned by heat"], "HSE06-D3(BJ)": ["is thinned by heat", "is thinned by heat", "is thinned by heat"], "ωB97M-V": ["is thinned by heat", "is thinned by heat", "is thinned by heat"]}}, "at_250_C": {"the inhibitor": "By r²SCAN+rVV10, on oxidised Cu the inhibitor stays, and on HfO₂ it is thinned by heat. On HfO₂ heat removes a better-held molecule of the layer in about 10^-8 s (C₂H₅O* + H* → EtOH, +1.1 eV), but that uses up the acidic H, and so only thins it. What that leaves can differ from the calculated gap. On HfO₂ H₂O removes a better-held molecule of the layer in about 10^-5 s (C₂H₅O* + H₂O → EtOH + OH*, +0.2 eV). What that leaves can differ from the calculated gap."}}}